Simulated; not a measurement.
{"formula": "Sr2GeO4", "space_group": "P2_1/c", "property": "point defect", "of": {"defect": "Ge vacancy"}, "method": {"name": "r²SCAN supercell at one k-point, searched from several starting structures in PBEsol, corrected for its size, and set against HSE06's band edges", "program": "VASP 6.6.1, with our DFT code for the band edges and the permittivity, and pydefect 0.10.1 for the correction"}, "notes": ["Charges from +4 to −4 were calculated, in a supercell of 112 atoms whose images lie 12.3 Å apart. There, at one mean-value k-point, away from Γ, VASP relaxed 70 defect structures with PBEsol, and then, with r²SCAN, the best at each charge that the defect held. A relaxation stops, often at its first step in the second functional, once it is predicted to gain under 4 meV more in the first or 8 meV in the second, and that gain is counted. One that runs out of steps may have up to 50 meV left. The size correction (after Kumagai and Oba) uses a static permittivity of 11.3 to 13.6 by axis.", "Only the nearest neighbours are listed, so longer bonds may be left out.", "The remaining notes are on the crystal's structure and ground state.", "The gap in r²SCAN is typically 20 to 30% too narrow, by our tests."], "caution": "Some of these results are doubtful; see the notes after them.", "values": {"stable_charges": null, "transition_levels": null, "formation_energy_with_fermi_level_at_valence_band_top_eV": null, "formation_energy_with_fermi_level_in_mid_gap_eV": null}, "structure": {"cell": {"a": 5.843, "b": 7.218, "c": 11.095, "beta": 116.92}, "sites": [["Sr", "4e", 0.0193, 0.0028, 0.3002], ["Sr", "4e", 0.2994, 0.6535, 0.571], ["Ge", "4e", 0.347, 0.217, 0.5821], ["O", "4e", 0.1437, 0.1693, 0.1379], ["O", "4e", 0.2653, 0.1709, 0.9253], ["O", "4e", 0.2754, 0.5176, 0.061], ["O", "4e", 0.3268, 0.7472, 0.3081]], "relaxed_in": "r²SCAN", "starting_structure": "a calculated one from the Materials Project"}, "ground_state": {"method": "r²SCAN", "program": "our DFT code", "energy_above_hull_meV_per_atom": 0, "magnetic_order": "none"}, "notes_on_the_results": {"notes": ["The band edges are HSE06's, by our DFT code, 5.5 eV apart. Aligned by the mean electrostatic potential, HSE06's valence-band top lies 0.80 eV below r²SCAN's, and its conduction-band bottom 0.21 eV above r²SCAN's, whose gap is 4.51 eV with the supercell's settings. Unless it is said below, a deep level stays put while those edges move, so its depth changes by that edge's shift.", "The defect's levels aren't settled, since at a charge of −2 a run didn't finish or didn't settle.", "The study goes on without counting those runs of the defect, so none of the numbers below is settled. As the Fermi level rises through the gap, the defect's charge goes from +3 to +2, then +1, then 0, then −1, then −3, then −4. (+3/+2) lies 0.59 eV above the valence-band top and 4.93 eV below the conduction-band bottom. (+2/+1) lies 1.58 eV above the valence-band top and 3.94 eV below the conduction-band bottom. (+1/0) lies 1.96 eV above the valence-band top and 3.56 eV below the conduction-band bottom. (0/−1) lies 2.78 eV above the valence-band top and 2.74 eV below the conduction-band bottom. (−1/−3) isn't settled: it comes out 2.80 eV above the valence-band top and 2.72 eV below the conduction-band bottom, but would move towards the trapped hole's level by as much as that one is too deep, divided by its change of charge. The crossing (−1/−4) doesn't depend on that, and lies 3.06 eV above the valence-band top. (−3/−4) lies 3.59 eV above the valence-band top and 1.93 eV below the conduction-band bottom: its hole traps itself on a single O (one with 4 Sr neighbours). That comes from the closed shell's own orbital, counted from the band edge, which avoids the self-interaction that spreads such a carrier. This level moves with that edge, so HSE06's shift is no part of its depth.", "At a charge of −4, one Sr atom nearby moves 1.6 Å towards the site, and then has 5 O at 2.28 to 2.67 Å. At a charge of −1, with one unpaired electron and 83% of the atoms' spin on two O, one O atom nearby moves 1.6 Å, and then has 1 O at 1.43 Å. At a charge of 0, one O atom nearby moves 1.8 Å, into the empty site, and then has 2 O at 1.48 Å. At a charge of +1, with one unpaired electron and 91% of the atoms' spin on three O, one O atom nearby moves 1.6 Å, and then has 1 O at 1.41 Å, while one other O atom moves 0.9 Å, and 4 atoms have between them formed 2 O–O bonds of 1.41 to 1.46 Å. At a charge of +2, one O atom nearby moves 1.7 Å, into the empty site, and then has 2 O at 1.41 to 1.56 Å, while one other O atom moves 1.0 Å towards the site, and 4 atoms have between them formed 3 O–O bonds of 1.41 to 1.56 Å. At a charge of −3 the defect has the trapped hole. 82% of its orbital is on one O, with 8% on another O nearby. The first O's 4 bonds to Sr, of 2.24 to 2.53 Å, lengthen by between 0.08 and 0.20 Å.", "Formation energy, not settled: 3.32 eV with the Fermi level in mid-gap (−0.79 eV at the valence-band top and −6.78 eV at the conduction-band bottom), under the conditions of growth that favour the defect most, with a chemical potential, counted from the element at 0 K, of −5.12 eV for Ge, in equilibrium with O₂ gas at 1000 K and 1 bar and solid SrO from the Materials Project. Under the conditions that favour it least, it costs 5.12 eV more. Where the energy is below zero, the defect would form until it had moved the Fermi level.", "At a charge of −1 the defect can capture a hole from the valence-band top, which frees 2.78 eV. Its luminescence isn't settled, since its levels aren't, so these numbers are only for information. The atoms then move, by 6.3 amu^½ Å in mass-weighted distance, and give 1.93 eV to phonons, so the emission peaks at 0.85 eV. Of that relaxation, 0.35 eV is the correction for the cell's size, mostly for the ions' polarisation beyond it. The motion and its forces are only those within the cell. By the forces that set off that motion, the phonons' mean energy is 30 meV, and so the Huang–Rhys factor is 64. That makes the band 0.57 eV wide at half its height in the cold, and 0.78 eV at 300 K. The two states' parabolas cross 0.09 eV up, which is the classical barrier to capture without light. Any error in HSE06's gap passes into these energies.", "At a charge of +4 and −2 at least one starting structure didn't settle, or rearranged the whole cell, and is left out. At a charge of −2 or above, the vacancy's holes can bond the anions around it in many ways. So further starting structures brought those anions together, or moved one towards the empty site. The most promising new structures, if any, were also relaxed in r²SCAN, and count where it finds them clearly lower. A still lower one isn't ruled out.", "Another form of this crystal is 1 meV per atom lower, so this one may be unstable to a distortion that this supercell can't hold."], "on_the_method": {"known_error": "This sort of defect wasn't checked systematically, but donors' levels deeper than 0.1 eV were 0.4 eV from measured ones on average, and anion vacancies' 0.6 eV; formation energies were 0.5 eV off for Schottky and Frenkel pairs, nearly all in halides, and a like calculation of neutral oxygen vacancies was 0.8 eV off."}}, "run_times": {"this_property": ["Our DFT code, r²SCAN single point (28 atoms, 24 k-points): 16 s on 4 vCPUs (AMD EPYC).", "Our DFT code, HSE06 single point with band energies (28 atoms, 18 k-points, bands at 7 k-points): 3.9 min on 16 vCPUs (AMD EPYC).", "Our DFT code, r²SCAN single point with band energies (28 atoms, 48 k-points, bands at 4 k-points): 10 s on 16 vCPUs (AMD EPYC).", "Our DFT code, r²SCAN DFPT Γ-point phonons, permittivity and Born charges with their ground state (28 atoms, 24 k-points, further k-points of its own for the field's response): 3.1 min on 4 vCPUs (Intel Xeon 6975P-C).", "pydefect, finite-size charge corrections, 72 runs: 2 to 5 s each on 4 vCPUs, summing to 3.3 min.", "Its runs, timed or not, include those on the perfect crystal, and any on an element, but not those behind its hull of competing phases."]}}